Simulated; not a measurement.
{"material": "amorphous Y₂O₃ on GaAs", "family": "amorphous insulators on silicon, germanium and other cubic channels", "design": {"channel": "GaAs", "host": "Y", "guest": null, "share": 0.2, "nitrogen": 0}, "what": "one periodic stack of amorphous Y₂O₃ and GaAs(001), with two interfaces", "formula": "Ga48Y50As40O87", "method": "A stack is periodic, with two abrupt interfaces on GaAs(001), and has no native oxide, interlayer, hydrogen or fixed charge. Both of the channel's faces end in Ga. The insulator has just enough extra anions to take the electrons of the faces' cut bonds. The insulator was melted and quenched between the faces by the learned potential PET-MAD, with every mass set to 25 u, under restraints that keep the channel whole, its back bonds free of anions, the anions apart and the film unpolarised. Then r²SCAN relaxed it for up to about eight steps at one k-point, with the channel's inner planes held, and lined up the two sides by the potentials at their atoms. The insulator's edges are medians over 6 cells of the glass alone, which PET-MAD quenched and r²SCAN relaxed. They are from PBE0 with 1/ε∞ of exact exchange, in one snapshot of PET-MAD's zero-point and 300 K vibrations. The channel's edges are HSE06's at r²SCAN's lattice, with the valence edge raised as spin–orbit coupling raises r²SCAN's. The code is our DFT code, but for the channel's lattice and spin–orbit shift and the glass's ε∞, which are VASP's.", "check_against_measurements": {"summary": "This method failed its check, against internal photoemission from one group on 12 channels and photoemission from seven groups on silicon. Between channels, a change in the insulator's conduction edge over the channel's valence edge was 0.68 eV off (root mean square), where 0.5 was allowed and predicting no change gives 0.70. A change of insulator was 0.69 eV off for electrons, against 0.64, and 0.87 for holes, against 0.92. Without silica, both were about twice as far off as predicting no change. Against internal photoemission, the conduction edges of insulators other than silica lay 0.5 eV too low on silicon, on average, and 0.5 eV too high on germanium. Barriers for holes were 0.7 eV too high on average, and Al₂O₃'s and HfO₂'s on silicon 0.9 to 2.3 eV too high. Nine of the alloy channels weren't compared, SiGe among them. The channel's gap, which the barrier for electrons subtracts, is unchecked, as are the density, the permittivity and the bonds.", "properties": {}}, "caveats": ["The potential feels no long-range field, and it sets where the ions near the interface end up, and so the interface's dipole. Melting eight pairs again in r²SCAN moved their mean barriers by up to 0.7 eV, and the standard errors leave that out.", "A stack has a gap if r²SCAN gives it over 0.3 eV at its one k-point. The others are averaged in, and the mean is unsound if they are the majority.", "By our own rule, a cell is partly crystallised if its cations' strongest Bragg peak is over half a perfect crystal's. Glassy ones have 0.15 to 0.4 of it, and some lie between.", "The hybrid's gaps of these glasses can miss those of real films by about 2 eV either way. Silica's is 9.9 eV against a measured 8.9 (Afanas'ev and Stesmans, 2000)."], "this_stack": {"electron_barrier_ev": 1.73, "hole_barrier_ev": 2.502, "r2scan_gap_at_one_k_point_ev": 1.772}, "mean_of_all_stacks": {"electron_barrier_ev": 1.771, "hole_barrier_ev": 2.461, "percent_with_a_gap": 100.0}, "partly_crystallised": false, "strongest_bragg_peak_of_the_cations": 0.276, "mean_atom_of_the_channel_faces": {"bonds_to_insulator_anions": 2.0, "bonds_to_insulator_cations": 0.0, "bonds_along_the_face": 0.0, "share_with_under_four_bonds": 0.0}, "largest_force_left_ev_angstrom": 0.557, "quench_ps": 13.8, "structure_from_learned_potential": {"lattice_angstrom": [[11.336, 0.0, 0.0], [0.0, 11.336, 0.0], [0.0, 0.0, 32.678]], "sites_fractional": [["Ga", 0.018, 0.0336, 0.4315], ["Ga", 0.2469, 0.2329, 0.4338], ["Ga", 0.9756, 0.5116, 0.4378], ["Ga", 0.279, 0.7605, 0.4382], ["Ga", 0.4773, 0.9723, 0.4374], ["Ga", 0.7901, 0.2947, 0.4339], ["Ga", 0.5293, 0.5283, 0.4329], ["Ga", 0.7311, 0.7312, 0.4333], ["As", 0.1296, 0.3882, 0.3976], ["As", 0.3827, 0.1223, 0.3905], ["As", 0.1249, 0.8702, 0.3956], ["As", 0.3827, 0.6315, 0.3904], ["As", 0.6317, 0.3804, 0.3903], ["As", 0.879, 0.1384, 0.3895], ["As", 0.6234, 0.8776, 0.3918], ["As", 0.8714, 0.6297, 0.388], ["Ga", 0.0104, 0.2605, 0.348], ["Ga", 0.2497, 0.998, 0.3483], ["Ga", 0.0024, 0.7522, 0.3474], ["Ga", 0.2523, 0.5036, 0.349], ["Ga", 0.5049, 0.252, 0.347], ["Ga", 0.7503, 0.0036, 0.3476], ["Ga", 0.503, 0.7544, 0.3462], ["Ga", 0.7517, 0.502, 0.3454], ["As", 0.125, 0.125, 0.3036], ["As", 0.375, 0.375, 0.3036], ["As", 0.125, 0.625, 0.3036], ["As", 0.375, 0.875, 0.3036], ["As", 0.625, 0.125, 0.3036], ["As", 0.875, 0.375, 0.3036], ["As", 0.625, 0.625, 0.3036], ["As", 0.875, 0.875, 0.3036], ["Ga", 0.0, 0.0, 0.2602], ["Ga", 0.25, 0.25, 0.2602], ["Ga", 0.0, 0.5, 0.2602], ["Ga", 0.25, 0.75, 0.2602], ["Ga", 0.5, 0.0, 0.2602], ["Ga", 0.75, 0.25, 0.2602], ["Ga", 0.5, 0.5, 0.2602], ["Ga", 0.75, 0.75, 0.2602], ["As", 0.125, 0.375, 0.2168], ["As", 0.375, 0.125, 0.2168], ["As", 0.125, 0.875, 0.2168], ["As", 0.375, 0.625, 0.2168], ["As", 0.625, 0.375, 0.2168], ["As", 0.875, 0.125, 0.2168], ["As", 0.625, 0.875, 0.2168], ["As", 0.875, 0.625, 0.2168], ["Ga", 0.0, 0.25, 0.1735], ["Ga", 0.25, 0.0, 0.1735], ["Ga", 0.0, 0.75, 0.1735], ["Ga", 0.25, 0.5, 0.1735], ["Ga", 0.5, 0.25, 0.1735], ["Ga", 0.75, 0.0, 0.1735], ["Ga", 0.5, 0.75, 0.1735], ["Ga", 0.75, 0.5, 0.1735], ["As", 0.125, 0.125, 0.1301], ["As", 0.375, 0.375, 0.1301], ["As", 0.125, 0.625, 0.1301], ["As", 0.375, 0.875, 0.1301], ["As", 0.625, 0.125, 0.1301], ["As", 0.875, 0.375, 0.1301], ["As", 0.625, 0.625, 0.1301], ["As", 0.875, 0.875, 0.1301], ["Ga", 0.0054, 0.9927, 0.0874], ["Ga", 0.2549, 0.2472, 0.0859], ["Ga", 0.9975, 0.5038, 0.0879], ["Ga", 0.2556, 0.7447, 0.084], ["Ga", 0.4965, 0.0071, 0.0841], ["Ga", 0.7462, 0.2542, 0.0879], ["Ga", 0.4944, 0.5048, 0.0838], ["Ga", 0.7496, 0.7528, 0.0854], ["As", 0.124, 0.3768, 0.0466], ["As", 0.3798, 0.1405, 0.0364], ["As", 0.1304, 0.8711, 0.0408], ["As", 0.3758, 0.6231, 0.0334], ["As", 0.6278, 0.3836, 0.0418], ["As", 0.8697, 0.1181, 0.0491], ["As", 0.6237, 0.8784, 0.0412], ["As", 0.8834, 0.6326, 0.0421], ["Ga", 0.9853, 0.2527, 0.0104], ["Ga", 0.2773, 0.9774, 0.9995], ["Ga", 0.018, 0.7362, 0.9939], ["Ga", 0.2113, 0.508, 0.9957], ["Ga", 0.534, 0.2653, 0.9887], ["Ga", 0.7233, 0.0349, 0.0021], ["Ga", 0.5001, 0.773, 0.991], ["Ga", 0.7829, 0.4837, 0.0024], ["O", 0.8568, 0.6705, 0.6865], ["O", 0.9253, 0.9719, 0.8861], ["O", 0.0886, 0.8645, 0.7218], ["Y", 0.4541, 0.271, 0.7679], ["Y", 0.5555, 0.5772, 0.5879], ["O", 0.3921, 0.8855, 0.972], ["O", 0.1469, 0.6974, 0.8454], ["O", 0.7784, 0.8859, 0.7122], ["O", 0.1314, 0.152, 0.8755], ["O", 0.9467, 0.8247, 0.9546], ["Y", 0.213, 0.2215, 0.9313], ["Y", 0.31, 0.5058, 0.5087], ["O", 0.25, 0.6774, 0.4855], ["O", 0.4558, 0.4374, 0.4724], ["Y", 0.0495, 0.3612, 0.7675], ["Y", 0.4867, 0.1715, 0.675], ["Y", 0.4563, 0.9183, 0.7459], ["O", 0.0702, 0.7023, 0.651], ["Y", 0.8708, 0.5206, 0.5318], ["O", 0.3375, 0.1775, 0.7203], ["O", 0.8106, 0.0355, 0.9547], ["O", 0.9293, 0.8039, 0.5544], ["O", 0.3612, 0.2541, 0.8243], ["O", 0.7129, 0.2018, 0.4697], ["Y", 0.9521, 0.8522, 0.6731], ["Y", 0.3975, 0.2819, 0.5804], ["Y", 0.9524, 0.5322, 0.6483], ["O", 0.7984, 0.5518, 0.8049], ["O", 0.009, 0.5523, 0.5809], ["O", 0.7469, 0.9948, 0.5447], ["Y", 0.6128, 0.6316, 0.8033], ["Y", 0.8958, 0.6051, 0.7509], ["Y", 0.3543, 0.8046, 0.5347], ["O", 0.6094, 0.7227, 0.6297], ["Y", 0.719, 0.2928, 0.6038], ["Y", 0.7797, 0.8686, 0.9145], ["O", 0.6051, 0.4882, 0.858], ["Y", 0.008, 0.0105, 0.9424], ["O", 0.542, 0.2384, 0.5385], ["O", 0.643, 0.5887, 0.7323], ["O", 0.3124, 0.4886, 0.867], ["Y", 0.2471, 0.3467, 0.6896], ["O", 0.8724, 0.3526, 0.9906], ["O", 0.3473, 0.0584, 0.5601], ["Y", 0.7607, 0.0139, 0.4798], ["O", 0.7932, 0.5158, 0.9465], ["O", 0.283, 0.9642, 0.7755], ["Y", 0.2281, 0.7392, 0.6914], ["O", 0.9917, 0.6066, 0.4836], ["O", 0.7706, 0.7066, 0.8762], ["O", 0.4152, 0.9801, 0.8567], ["O", 0.9251, 0.0578, 0.6997], ["O", 0.0579, 0.9308, 0.6184], ["O", 0.3189, 0.2097, 0.6361], ["O", 0.4464, 0.5555, 0.7876], ["Y", 0.1773, 0.0539, 0.7274], ["O", 0.3874, 0.1831, 0.91], ["O", 0.1383, 0.1227, 0.4506], ["O", 0.5785, 0.1303, 0.6143], ["Y", 0.6063, 0.0239, 0.8259], ["Y", 0.4587, 0.3455, 0.8752], ["O", 0.2106, 0.4188, 0.9473], ["Y", 0.7378, 0.0377, 0.6682], ["O", 0.6413, 0.3403, 0.7714], ["Y", 0.5194, 0.2467, 0.4763], ["O", 0.5986, 0.1179, 0.9749], ["O", 0.1254, 0.6314, 0.97], ["O", 0.5796, 0.8252, 0.7861], ["Y", 0.0632, 0.3369, 0.5797], ["O", 0.8579, 0.1578, 0.6218], ["Y", 0.2783, 0.0887, 0.8339], ["O", 0.2882, 0.8187, 0.6009], ["O", 0.5285, 0.857, 0.5673], ["O", 0.5523, 0.0363, 0.4823], ["O", 0.5947, 0.7439, 0.9459], ["O", 0.0608, 0.0289, 0.7916], ["O", 0.631, 0.6285, 0.457], ["O", 0.8435, 0.2681, 0.8874], ["Y", 0.686, 0.3974, 0.7109], ["O", 0.321, 0.2233, 0.4844], ["O", 0.8105, 0.9044, 0.6244], ["Y", 0.2282, 0.0261, 0.6151], ["Y", 0.457, 0.8536, 0.638], ["Y", 0.7455, 0.3524, 0.8258], ["Y", 0.9552, 0.1225, 0.8432], ["Y", 0.9323, 0.2475, 0.6799], ["O", 0.7942, 0.0414, 0.8104], ["O", 0.9117, 0.4224, 0.7206], ["O", 0.2582, 0.7002, 0.7563], ["O", 0.6371, 0.9949, 0.8954], ["O", 0.794, 0.4177, 0.6468], ["O", 0.8723, 0.3495, 0.5602], ["Y", 0.8886, 0.9565, 0.7634], ["Y", 0.1831, 0.5793, 0.9029], ["O", 0.277, 0.5459, 0.6803], ["O", 0.4821, 0.3714, 0.7033], ["O", 0.1629, 0.8791, 0.5281], ["O", 0.0476, 0.5442, 0.7871], ["O", 0.8066, 0.8217, 0.4715], ["Y", 0.6569, 0.5889, 0.9119], ["Y", 0.9363, 0.385, 0.9273], ["O", 0.5488, 0.9754, 0.6822], ["O", 0.2441, 0.382, 0.5552], ["O", 0.5644, 0.3353, 0.9381], ["O", 0.0635, 0.3625, 0.6447], ["Y", 0.4518, 0.0039, 0.9194], ["Y", 0.5521, 0.0478, 0.5544], ["Y", 0.2572, 0.5512, 0.8041], ["O", 0.8738, 0.4058, 0.4622], ["O", 0.2892, 0.9487, 0.6742], ["Y", 0.1975, 0.0737, 0.5142], ["O", 0.4055, 0.6182, 0.549], ["O", 0.5397, 0.3969, 0.6039], ["O", 0.7206, 0.6132, 0.5577], ["Y", 0.6928, 0.1786, 0.9153], ["O", 0.962, 0.0018, 0.4846], ["O", 0.5219, 0.0859, 0.7697], ["Y", 0.1409, 0.8222, 0.7896], ["Y", 0.0965, 0.7539, 0.5882], ["Y", 0.6703, 0.7405, 0.6938], ["O", 0.0124, 0.5153, 0.8867], ["Y", 0.925, 0.0228, 0.5805], ["Y", 0.9968, 0.8045, 0.4934], ["O", 0.9224, 0.2828, 0.806], ["O", 0.6134, 0.2208, 0.8544], ["O", 0.3677, 0.8794, 0.464], ["O", 0.2073, 0.0333, 0.9522], ["O", 0.0946, 0.1376, 0.5673], ["Y", 0.7306, 0.8044, 0.5742], ["Y", 0.4267, 0.5596, 0.7223], ["O", 0.4469, 0.7484, 0.6956], ["O", 0.2527, 0.4084, 0.7556], ["Y", 0.942, 0.6461, 0.8436], ["O", 0.0977, 0.2361, 0.7165], ["O", 0.6912, 0.2206, 0.6835], ["O", 0.9418, 0.7747, 0.7876], ["O", 0.0275, 0.2123, 0.9566]]}, "structure_after_r2scan": {"lattice_angstrom": [[11.336, 0.0, 0.0], [0.0, 11.336, 0.0], [0.0, 0.0, 32.678]], "sites_fractional": [["Ga", 0.0182, 0.0355, 0.433], ["Ga", 0.2425, 0.239, 0.4335], ["Ga", 0.9692, 0.5111, 0.4379], ["Ga", 0.2764, 0.7509, 0.438], ["Ga", 0.4655, 0.9691, 0.4384], ["Ga", 0.7866, 0.2918, 0.4347], ["Ga", 0.5407, 0.5278, 0.4379], ["Ga", 0.7288, 0.7363, 0.4299], ["As", 0.1235, 0.3891, 0.3968], ["As", 0.3765, 0.1214, 0.3915], ["As", 0.124, 0.8691, 0.3967], ["As", 0.3877, 0.6238, 0.3923], ["As", 0.6305, 0.3794, 0.3913], ["As", 0.8776, 0.1368, 0.3904], ["As", 0.6135, 0.8784, 0.3911], ["As", 0.8704, 0.6302, 0.3871], ["Ga", 0.0082, 0.2594, 0.3478], ["Ga", 0.2478, 0.9967, 0.3486], ["Ga", 0.0028, 0.7526, 0.3473], ["Ga", 0.2524, 0.5024, 0.3493], ["Ga", 0.5031, 0.2501, 0.348], ["Ga", 0.7482, 0.0017, 0.3481], ["Ga", 0.4994, 0.7501, 0.3461], ["Ga", 0.7501, 0.5004, 0.3456], ["As", 0.125, 0.125, 0.3036], ["As", 0.375, 0.375, 0.3036], ["As", 0.125, 0.625, 0.3036], ["As", 0.375, 0.875, 0.3036], ["As", 0.625, 0.125, 0.3036], ["As", 0.875, 0.375, 0.3036], ["As", 0.625, 0.625, 0.3036], ["As", 0.875, 0.875, 0.3036], ["Ga", 0.0, 0.0, 0.2602], ["Ga", 0.25, 0.25, 0.2602], ["Ga", 0.0, 0.5, 0.2602], ["Ga", 0.25, 0.75, 0.2602], ["Ga", 0.5, 0.0, 0.2602], ["Ga", 0.75, 0.25, 0.2602], ["Ga", 0.5, 0.5, 0.2602], ["Ga", 0.75, 0.75, 0.2602], ["As", 0.125, 0.375, 0.2168], ["As", 0.375, 0.125, 0.2168], ["As", 0.125, 0.875, 0.2168], ["As", 0.375, 0.625, 0.2168], ["As", 0.625, 0.375, 0.2168], ["As", 0.875, 0.125, 0.2168], ["As", 0.625, 0.875, 0.2168], ["As", 0.875, 0.625, 0.2168], ["Ga", 0.0, 0.25, 0.1735], ["Ga", 0.25, 0.0, 0.1735], ["Ga", 0.0, 0.75, 0.1735], ["Ga", 0.25, 0.5, 0.1735], ["Ga", 0.5, 0.25, 0.1735], ["Ga", 0.75, 0.0, 0.1735], ["Ga", 0.5, 0.75, 0.1735], ["Ga", 0.75, 0.5, 0.1735], ["As", 0.125, 0.125, 0.1301], ["As", 0.375, 0.375, 0.1301], ["As", 0.125, 0.625, 0.1301], ["As", 0.375, 0.875, 0.1301], ["As", 0.625, 0.125, 0.1301], ["As", 0.875, 0.375, 0.1301], ["As", 0.625, 0.625, 0.1301], ["As", 0.875, 0.875, 0.1301], ["Ga", 0.0051, 0.9922, 0.0875], ["Ga", 0.2556, 0.2466, 0.0862], ["Ga", 0.9974, 0.5031, 0.0871], ["Ga", 0.2557, 0.7433, 0.0839], ["Ga", 0.4981, 0.005, 0.084], ["Ga", 0.7466, 0.2538, 0.0876], ["Ga", 0.4947, 0.5039, 0.0838], ["Ga", 0.7506, 0.7513, 0.0853], ["As", 0.1245, 0.3738, 0.0467], ["As", 0.3784, 0.1367, 0.0375], ["As", 0.1269, 0.8683, 0.0416], ["As", 0.3727, 0.6191, 0.034], ["As", 0.6237, 0.3787, 0.042], ["As", 0.8702, 0.1165, 0.049], ["As", 0.6243, 0.8748, 0.0413], ["As", 0.8802, 0.6298, 0.0414], ["Ga", 0.9875, 0.2497, 0.0098], ["Ga", 0.2711, 0.9767, 0.0009], ["Ga", 0.0164, 0.7341, 0.994], ["Ga", 0.2084, 0.5024, 0.9947], ["Ga", 0.5247, 0.2589, 0.9891], ["Ga", 0.7241, 0.0319, 0.0027], ["Ga", 0.4955, 0.7674, 0.9927], ["Ga", 0.7768, 0.4786, 0.0026], ["O", 0.8238, 0.6506, 0.686], ["O", 0.9137, 0.9632, 0.8848], ["O", 0.0674, 0.8442, 0.7182], ["Y", 0.4082, 0.2829, 0.7682], ["Y", 0.5304, 0.565, 0.5892], ["O", 0.3872, 0.882, 0.9757], ["O", 0.1263, 0.6819, 0.8436], ["O", 0.7569, 0.8636, 0.7131], ["O", 0.1224, 0.128, 0.8726], ["O", 0.9452, 0.8254, 0.9555], ["Y", 0.205, 0.216, 0.9259], ["Y", 0.306, 0.4782, 0.5055], ["O", 0.2503, 0.6562, 0.4829], ["O", 0.4857, 0.4454, 0.4825], ["Y", 0.0252, 0.3434, 0.7634], ["Y", 0.4319, 0.1181, 0.6798], ["Y", 0.4251, 0.8824, 0.7481], ["O", 0.036, 0.6828, 0.6487], ["Y", 0.85, 0.5165, 0.5292], ["O", 0.2988, 0.1619, 0.7271], ["O", 0.8077, 0.0329, 0.9544], ["O", 0.9038, 0.7907, 0.5533], ["O", 0.3489, 0.2405, 0.829], ["O", 0.7114, 0.2065, 0.4736], ["Y", 0.9187, 0.8316, 0.6722], ["Y", 0.3749, 0.2663, 0.5834], ["Y", 0.9208, 0.5131, 0.6481], ["O", 0.7794, 0.5302, 0.8019], ["O", 0.987, 0.5375, 0.5789], ["O", 0.723, 0.9831, 0.5448], ["Y", 0.5834, 0.5659, 0.7923], ["Y", 0.8774, 0.5888, 0.7484], ["Y", 0.3312, 0.7775, 0.5337], ["O", 0.5847, 0.7144, 0.6295], ["Y", 0.7001, 0.2851, 0.5952], ["Y", 0.7737, 0.8643, 0.9146], ["O", 0.5902, 0.4755, 0.8572], ["Y", 0.0054, 0.007, 0.9394], ["O", 0.5379, 0.222, 0.5457], ["O", 0.5927, 0.5519, 0.7211], ["O", 0.2953, 0.4799, 0.8665], ["Y", 0.2168, 0.3272, 0.6871], ["O", 0.8766, 0.3544, 0.9925], ["O", 0.3179, 0.0598, 0.5572], ["Y", 0.7501, 0.0174, 0.4811], ["O", 0.7783, 0.5038, 0.9464], ["O", 0.2512, 0.936, 0.7754], ["Y", 0.1982, 0.7192, 0.6861], ["O", 0.9785, 0.606, 0.484], ["O", 0.7736, 0.6969, 0.8801], ["O", 0.3995, 0.9702, 0.8595], ["O", 0.8872, 0.0451, 0.699], ["O", 0.0329, 0.9158, 0.6193], ["O", 0.2875, 0.197, 0.637], ["O", 0.4109, 0.4921, 0.7833], ["Y", 0.1455, 0.0368, 0.7267], ["O", 0.388, 0.1808, 0.9166], ["O", 0.1399, 0.1255, 0.4536], ["O", 0.5185, 0.0511, 0.6191], ["Y", 0.5823, 0.039, 0.8298], ["Y", 0.447, 0.3406, 0.8767], ["O", 0.2098, 0.4129, 0.9469], ["Y", 0.7009, 0.017, 0.6693], ["O", 0.6109, 0.3439, 0.7702], ["Y", 0.5215, 0.2511, 0.4815], ["O", 0.5979, 0.1144, 0.978], ["O", 0.1235, 0.6281, 0.9703], ["O", 0.5481, 0.7476, 0.7671], ["Y", 0.0449, 0.3324, 0.5761], ["O", 0.8105, 0.1413, 0.6211], ["Y", 0.2712, 0.0676, 0.8278], ["O", 0.2619, 0.8088, 0.6017], ["O", 0.5035, 0.8334, 0.5624], ["O", 0.5426, 0.0404, 0.4816], ["O", 0.583, 0.7324, 0.9467], ["O", 0.0315, 0.0129, 0.7877], ["O", 0.6488, 0.6271, 0.459], ["O", 0.8315, 0.257, 0.8863], ["Y", 0.6257, 0.3678, 0.7018], ["O", 0.3211, 0.2756, 0.4806], ["O", 0.7848, 0.8885, 0.6243], ["Y", 0.2025, 0.0126, 0.6134], ["Y", 0.4378, 0.8485, 0.6349], ["Y", 0.7306, 0.3353, 0.8233], ["Y", 0.9412, 0.1078, 0.8408], ["Y", 0.9047, 0.2332, 0.6759], ["O", 0.768, 0.031, 0.8108], ["O", 0.9127, 0.419, 0.7147], ["O", 0.2397, 0.6756, 0.7543], ["O", 0.6231, 0.9902, 0.8976], ["O", 0.7676, 0.3794, 0.6491], ["O", 0.8489, 0.3435, 0.5579], ["Y", 0.8586, 0.9416, 0.763], ["Y", 0.1694, 0.5723, 0.9025], ["O", 0.2302, 0.5253, 0.6803], ["O", 0.4275, 0.3562, 0.7014], ["O", 0.1415, 0.8606, 0.5282], ["O", 0.0256, 0.5262, 0.7871], ["O", 0.8014, 0.8339, 0.4668], ["Y", 0.648, 0.5838, 0.9102], ["Y", 0.9212, 0.3753, 0.9268], ["O", 0.5283, 0.9294, 0.6908], ["O", 0.2295, 0.3663, 0.5559], ["O", 0.5613, 0.3307, 0.9393], ["O", 0.0346, 0.3426, 0.6404], ["Y", 0.4371, 0.9975, 0.9222], ["Y", 0.5219, 0.0256, 0.5528], ["Y", 0.2269, 0.5289, 0.8034], ["O", 0.8721, 0.4023, 0.4629], ["O", 0.2792, 0.9621, 0.6729], ["Y", 0.1594, 0.0534, 0.516], ["O", 0.3774, 0.5964, 0.552], ["O", 0.5217, 0.3837, 0.6071], ["O", 0.7006, 0.5957, 0.5609], ["Y", 0.6822, 0.1721, 0.9171], ["O", 0.9609, 0.0043, 0.4869], ["O", 0.4744, 0.0527, 0.7762], ["Y", 0.1152, 0.7992, 0.7861], ["Y", 0.0691, 0.7372, 0.5868], ["Y", 0.6295, 0.7277, 0.6976], ["O", 0.0007, 0.5024, 0.8869], ["Y", 0.8955, 0.0079, 0.5826], ["Y", 0.9774, 0.7995, 0.4922], ["O", 0.9008, 0.2651, 0.8034], ["O", 0.5999, 0.2162, 0.8558], ["O", 0.3615, 0.8697, 0.4658], ["O", 0.2055, 0.0311, 0.9524], ["O", 0.0636, 0.1239, 0.5689], ["Y", 0.7049, 0.7892, 0.5743], ["Y", 0.3856, 0.5483, 0.7192], ["O", 0.3986, 0.7275, 0.6882], ["O", 0.2179, 0.3801, 0.7572], ["Y", 0.9249, 0.6278, 0.8418], ["O", 0.0675, 0.2151, 0.7126], ["O", 0.6194, 0.182, 0.6875], ["O", 0.9192, 0.7575, 0.7859], ["O", 0.0246, 0.2084, 0.9556]]}, "definitions": "The barrier for holes is the channel's valence edge less the insulator's, and that for electrons is the insulator's conduction edge less the channel's. By our own rule, the glass's valence edge passes over one filled level for every 20 anions, which in oxides usually puts it 0.2 to 0.7 eV under the highest, and with nitrogen can put it further. Its conduction edge passes over up to as many empty levels that are spread over fewer than ten atoms.", "run_times": ["r²SCAN and HSE06 on the channel's crystal in our DFT code (8 atoms): 46 s on 16 vCPUs (Intel Xeon).", "melt, quench and vibrations of the glass with PET-MAD, 6 runs (100 atoms): 794 to 1,457 s each on 4 vCPUs (AMD EPYC, Intel Xeon).", "r²SCAN relaxation of the glass in our DFT code, 6 runs (100 atoms): 71 to 793 s each on 16 vCPUs (AMD EPYC, Intel Xeon).", "levels of the glass in our DFT code, once with HSE06 and twice with dielectric-dependent PBE0, 6 runs (100 atoms): 268 to 374 s each on 16 vCPUs (AMD EPYC, Intel Xeon).", "melt and quench of the insulator on the channel with PET-MAD, 10 runs (225 atoms): 524 to 1,222 s each on 16 vCPUs (AMD EPYC, Intel Xeon).", "r²SCAN relaxation of the stack in our DFT code, 10 runs (225 atoms): 212 to 757 s each on 16 vCPUs (AMD EPYC, Intel Xeon)."]}